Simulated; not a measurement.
{"formula": "NaAcI4", "space_group": "C2/m", "property": "electric field gradients and quadrupole couplings", "method": {"name": "r²SCAN+rVV10", "program": "dft", "known_error": "In our tests on 74 crystals, 83 quadrupole couplings of various elements lay typically 10% from the measured ones, and within 25% four times in five, though small ones can be far off."}, "notes": ["The gradients are for atoms at rest. Vzz is the tensor's principal value of largest size. A coupling is the size of eQVzz/h, for the isotope's tabulated quadrupole moment Q (Stone, IAEA, INDC(NDS)-0833, 2021). A site's number counts its element's sites in the structure's order.", "Spin–orbit coupling is left out, which can move the gradients at and beside I. In our tests it moved some heavy elements' by next to nothing, and Bi's in Bi₂Se₃ by over half.", "We haven't compared a gradient at Ac with measurement, so the known error doesn't cover it.", "The remaining notes are on the crystal's structure and ground state.", "The gap of a halide in r²SCAN+rVV10 is typically 25 to 35% too narrow, by our tests.", "With spin–orbit coupling a gap in r²SCAN+rVV10 is usually too narrow, so it needn't be nearer the real one than the gap without."], "structure": {"cell": {"a": 16.024, "b": 4.767, "c": 7.932, "beta": 118.96}, "sites": [["Na", "2a", 0, 0, 0], ["Ac", "2d", 0, 0.5, 0.5], ["I", "4i", 0.1337, 0, 0.4665], ["I", "4i", 0.3753, 0, 0.0383]], "relaxed_in": "r²SCAN+rVV10", "starting_structure": "a calculated one from the Alexandria database"}, "values": {"sites": {"Na": {"Vzz_1e21_V_per_m2": 0.33, "asymmetry": 0.64, "isotope": "23Na", "quadrupole_coupling_size_MHz": 0.832, "highest_NQR_line_MHz": 0.443}, "Ac": {"Vzz_1e21_V_per_m2": -16.0, "asymmetry": 0.36}, "I1": {"Vzz_1e21_V_per_m2": -9.4, "asymmetry": 0.13, "Vzz_axis": "towards a neighbouring Na", "isotope": "127I", "quadrupole_coupling_size_MHz": 156, "highest_NQR_line_MHz": 46.8}, "I2": {"Vzz_1e21_V_per_m2": -5.0, "asymmetry": 0.78, "Vzz_axis": "along a", "isotope": "127I", "quadrupole_coupling_size_MHz": 83.2, "highest_NQR_line_MHz": 22.8}}}, "ground_state": {"method": "r²SCAN+rVV10", "program": "dft", "energy_above_hull_meV_per_atom": 89, "magnetic_order": "none"}, "notes_on_the_results": {"notes": ["By Löwdin's projections, I1's p orbital along the axis of Vzz holds 1.81 electrons, and the two across it 1.73 each on average; I2's p orbital along the axis of Vzz holds 1.84 electrons, and the two across it 1.80 each on average. These counts move charge from anions to cations, so they compare only between sites with like neighbours, and to about 0.03 electron. In our tests an imbalance of under 0.2 electron followed the gradient poorly."]}, "run_times": {"this_property": ["r²SCAN+rVV10 single point with electric field gradients (6 atoms, 144 k-points): 37 s on 4 vCPUs (Intel Xeon).", "r²SCAN+rVV10 single point (6 atoms, 144 k-points): 48 s on 4 vCPUs (Intel Xeon).", "Together these used 5.7 vCPU-minutes."]}}